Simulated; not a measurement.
{"formula": "NiAuZn3", "space_group": "P2_1/m", "property": "Mössbauer parameters", "of": {"nucleus": "197Au"}, "method": {"name": "r²SCAN", "program": "dft", "known_error": "Those of linear gold(I) were 11 to 38% too small, and those of square-planar gold(III) up to 1.9 mm/s off, most of all where the measured one is near zero."}, "notes": ["Spin–orbit coupling is left out, which can move the gradients at and beside Au. In our tests it moved some heavy elements' by next to nothing, and Bi's in Bi₂Se₃ by over half."], "values": {"sites": {"Au": {"isomer_shift_mm_per_s": null, "quadrupole_splitting_mm_per_s": -0.52, "Vzz_1e21_V_per_m2": -4.66, "asymmetry": 0.52, "Vzz_axis": "at 75° to its shortest bond (to Zn)"}}}, "structure": {"cell": {"a": 5.959, "b": 3.708, "c": 6.24, "beta": 93.87}, "sites": [["Ni", "2e", 0.237, 0.25, 0.2781], ["Au", "2e", 0.6685, 0.25, 0.0573], ["Zn", "2e", 0.0339, 0.25, 0.8465], ["Zn", "2e", 0.4693, 0.25, 0.6499], ["Zn", "2e", 0.8518, 0.25, 0.459]], "relaxed_in": "r²SCAN", "starting_structure": "a calculated one from the Alexandria database"}, "ground_state": {"method": "r²SCAN", "program": "dft", "energy_above_hull_meV_per_atom": 60, "magnetic_order": "none"}, "notes_on_the_results": {"notes": ["The parameters are for atoms at rest. Velocities are for the γ ray of 77.3 keV. The splitting has the sign of eQVzz, for the ground level's tabulated quadrupole moment Q of +547 mb (Stone, IAEA, INDC(NDS)-0833, 2021).", "At Au the isomer shift comes out as +2.19 mm/s.", "By Löwdin's projections in the DFT code, Au's d orbitals hold 9.76 electrons, and dxy + dx²−y² − (dxz + dyz)/2 − dz² is −0.01, with z along the axis of Vzz. These counts move charge from anions to cations, so they compare only between sites with like neighbours, and to about 0.03 electron. A positive imbalance makes Vzz more positive, but uneven p orbitals, which aren't counted, often outweigh it.", "The isomer shift is against a source in Pt, from the density at the nucleus by a straight line that is fitted to the measured shifts of 12 sites. It misses those by nearly a fifth of their range, so the shift isn't given as a value."]}, "run_times": {"this_property": ["r²SCAN single point with electric field gradients (10 atoms, 2,730 k-points): 30 s on 16 vCPUs (Intel Xeon).", "r²SCAN single point with electric field gradients on a coarser k-mesh as a check (10 atoms, 1,320 k-points): 65 s on 4 vCPUs (Intel Xeon).", "r²SCAN single point (10 atoms, 630 k-points): 34 s on 16 vCPUs (Intel Xeon).", "Together these used 21 vCPU-minutes."]}}